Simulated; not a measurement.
{"material": "HfO2 with Al on 6.25% of the cation sites and Ta on 6.25% of the cation sites, stress-free", "series": ["Fluorite oxides with 2 Al on cation sites and 2 Ta on cation sites, in a cell of 32 formula units, stress-free: the host changes", "HfO2 with 2 Al on cation sites and 2 X on cation sites, in a cell of 32 formula units, stress-free: the element X changes", "HfO2 with n Al on cation sites and n Ta on cation sites, in a cell of 32 formula units, stress-free: the number n changes", "HfO2 with 2 X on cation sites and 2 Ta on cation sites, in a cell of 32 formula units, stress-free: the element X changes"], "method": "Plane-wave PAW DFT in our DFT code, with static nuclei, in a neutral periodic cell of 32 formula units, Hf28Al2Ta2O64. Structures were searched with the learned potential PET-MAD, which also proposed the steps, and relaxed on r²SCAN+rVV10's forces at the k-point (¼, ¼, ¼). Values in r²SCAN, PBEsol and LDA are each relaxed again in that functional, on its own lattice, and HSE06's are single points on the r²SCAN+rVV10 structures. Energies, gaps and charges are taken on four k-points that include Γ, after a search for lower electronic states, which also tries spin in the main method, and in the others if the gap is narrow. A gap is between the last filled and the first empty level there, a defect's included. The smooth cutoff is centred at 570 eV, or 510 eV in HSE06. The cell's edges are free and its angles held. The polar phase's long axis is a, its polar and spacer layers alternate along b, and its polar axis is c. Space groups are those of the pure oxides. The starting state was tested for a plateau by relaxing its atoms further, towards 0.001 eV/Å, and then its cell if they moved, and any fall of over 0.5 meV per formula unit was kept. The reversed states and any minimum on a route weren't tested so. The cations are in one fixed quasi-random arrangement. Coordinations are Hoppe's effective ones, with their weighted bond lengths. The dopants' and vacancies' sites aren't searched again in the reversed state, so it can differ in energy. Uniform reversal is a climbing elastic band on which the rows of anions along c are held in step, as is the ions' net shift along a and b. The atoms are otherwise free. A barrier is its top over the starting state. That top wasn't tested for a second unstable direction, so a lower way may lie beside it. The polarisation is half the charge that a reversal moves along c, by Berry phases. Those phases, and the images' and the reversed state's energies, are at (¼, ¼, ¼). The steepest slope is the field along c at which the band's own path would run downhill throughout. Nothing is relaxed in a field, so it only estimates the intrinsic coercive field. Real films switch by nuclei and moving walls, at lower fields. The free path holds no atoms, and its barrier depends on the cell's size. It was searched with PET-MAD, on which its way between the saddles rests. The other methods have only the saddle that is highest in the main one.", "known_errors": ["The checks against measurements give mean differences, for r²SCAN+rVV10 unless another method is named. Our marks were set beforehand. A value's is in brackets, and changes between compositions or stresses have to be within 50% of their size, with 80% going the right way.", "The polarisation by the tetragonal route, against spontaneous ones inferred from Y-doped HfO2 films: 12% off on 3 values (mark 20%). This met our marks.", "That polarisation, against √3 times the remanent one of (111) HfO2 films with Ce, Y or Zr: 2.1 times as large on 5 values (mark 20%); the changes are 46% off; 2 of 2 go the right way. This missed our marks. A remanent value counts only the part of a film that is polar and switches.", "The steepest slope of a uniform reversal's energy against its polarisation, on the route where it's least, against the coercive fields along c of (111) HfO2 films with Ce, Y or Zr: 7.7 times as large on 5 values (mark 50%). This missed our marks. Films switch by nuclei and moving walls.", "Barriers have no measured values. Other dopants weren't checked, nor the effects of vacancies or strain.", "VASP's r²SCAN+rVV10 differs by 4% on 22 barriers (of 74 meV per formula unit on average).", "In undoped crystals, on 24 barriers (of 106 meV per formula unit on average), the differences from the RPA are 5% for r²SCAN+rVV10, 7% for r²SCAN, 5% for PBEsol, 9% for LDA and 12% for HSE06.", "The free path is searched twice, the second time harder, and the lower sound one is kept. ", "Our DFT code warns that the Berry phases' mesh is coarse, but 2×2×4 k-points changed 15 polarisations by 0.3% at most.", "Another quasi-random arrangement of the dopants changed 48 uniform barriers by 11% on average, and 37 meV per formula unit at most."], "starting_state": {"r²SCAN+rVV10": {"a_b_c_A": [5.233, 4.979, 5.021], "volume_per_cation_site_A3": 32.71, "by_element": {"Al": {"coordination": 5.6, "bond_A": 1.964, "bader_charge_e": 2.6}, "Hf": {"coordination": 6.7, "bond_A": 2.124, "bader_charge_e": 2.73}, "Ta": {"coordination": 6.5, "bond_A": 2.035, "bader_charge_e": 3.04}, "O": {"coordination": 3.3, "bond_A": 2.106, "bader_charge_e": -1.37}}, "mean_anion_shifts_from_fluorite_A": {"tetragonal_along_a": 0.371, "polar_along_c": 0.258, "antipolar_along_c": 0.283}}, "gap_eV": {"r²SCAN+rVV10": 4.28, "HSE06": 5.44}}, "uniform_reversal": {"by the tetragonal structure": {"motion": "The threefold oxygens go back through their fluorite sites, and the same layers end polar.", "barrier_meV_per_formula_unit": {"r²SCAN+rVV10": 53.9, "r²SCAN": 46.6, "PBEsol": 54.4, "LDA": 59.0, "HSE06": 43.2}, "polarisation_uC_per_cm2": {"r²SCAN+rVV10": 49.3, "r²SCAN": 46.3, "PBEsol": 49.9, "LDA": 53.1}, "steepest_slope_as_a_field_there_and_back_MV_per_cm": {"r²SCAN+rVV10": [12.0, 14.6], "r²SCAN": [10.0, 12.2], "PBEsol": [11.9, 14.4], "LDA": [14.1, 16.5]}, "reversed_state's_energy_meV_per_formula_unit": {"r²SCAN+rVV10": 2.5, "r²SCAN": 2.6, "PBEsol": 2.6, "LDA": 2.5}, "r²SCAN+rVV10": {"tetragonal_minimum": "a distorted one, in which only 32% of the Hf and Zr that could have eight bonds keep them", "anions'_mean_travel_against_the_cations_A": 0.516, "effective_charge_of_an_anion_over_that_travel_e": -1.95, "images": {"charge_switched_uC_per_cm2": [0.0, 7.4, 15.0, 22.3, 28.0, 39.3, 46.7, 53.8, 63.1, 70.6, 81.4, 90.7, 98.7], "energy_meV_per_formula_unit": [0.0, 9.9, 28.3, 40.4, 43.1, 34.8, 27.1, 34.8, 48.4, 54.1, 42.2, 15.6, 2.5], "largest_force_left_eV_per_A": 0.03}}, "top": {"r²SCAN+rVV10": {"a_b_c_A": [5.258, 5.023, 5.032], "volume_per_cation_site_A3": 33.23, "by_element": {"Al": {"coordination": 4.0, "bond_A": 1.831, "bader_charge_e": 2.59}, "Hf": {"coordination": 6.2, "bond_A": 2.108, "bader_charge_e": 2.73}, "Ta": {"coordination": 5.4, "bond_A": 1.992, "bader_charge_e": 3.02}, "O": {"coordination": 3.0, "bond_A": 2.08, "bader_charge_e": -1.37}}, "mean_anion_shifts_from_fluorite_A": {"tetragonal_along_a": 0.369, "polar_along_c": -0.11, "antipolar_along_c": -0.129}}, "gap_eV": {"r²SCAN+rVV10": 4.34, "HSE06": 5.49}}}, "with the layers changing roles": {"motion": "The spacer layers turn polar as the polar ones turn into spacers. Halfway is the Pbcn structure, or the tetragonal one where the antipolar shift vanishes.", "barrier_meV_per_formula_unit": {"r²SCAN+rVV10": 49.8, "PBEsol": 51.7, "HSE06": 19.2}, "HSE06_along_the_band": {"about": "The r²SCAN+rVV10 top is image 9, where the start is 0. HSE06 was run on each inner image whose r²SCAN+rVV10 energy over the start is positive and exceeds 80% of HSE06's at that top, and its highest counts as its top. Its own path wasn't relaxed.", "energy_by_image_meV_per_formula_unit": {"2": 15.3, "3": 13.5, "4": 0.0, "5": -21.3, "6": -35.2, "7": -21.1, "8": 0.8, "9": 15.1, "10": 19.2, "11": 11.5}}, "polarisation_uC_per_cm2": {"r²SCAN+rVV10": 49.1, "r²SCAN": 46.0, "PBEsol": 49.8, "LDA": 53.0}, "steepest_slope_as_a_field_there_and_back_MV_per_cm": {"r²SCAN+rVV10": [11.7, 11.4], "r²SCAN": [15.9, 15.7], "PBEsol": [12.1, 11.6], "LDA": [15.9, 14.1]}, "reversed_state's_energy_meV_per_formula_unit": {"r²SCAN+rVV10": 9.6, "r²SCAN": 9.4, "PBEsol": 8.9, "LDA": 9.0}, "antipolar_shift_near_halfway_A": {"r²SCAN+rVV10": 0.39, "r²SCAN": 0.4, "PBEsol": 0.39, "LDA": 0.38}, "r²SCAN+rVV10": {"anions'_mean_travel_against_the_cations_A": 0.514, "effective_charge_of_an_anion_over_that_travel_e": -1.95, "images": {"charge_switched_uC_per_cm2": [0.0, 9.9, 21.2, 32.9, 38.9, 44.8, 49.0, 53.1, 59.1, 65.6, 77.3, 88.3, 98.2], "energy_meV_per_formula_unit": [0.0, 11.2, 35.5, 48.8, 44.1, 31.7, 25.0, 32.0, 44.9, 50.0, 39.0, 19.6, 9.6], "largest_force_left_eV_per_A": 0.04}}, "top": {"r²SCAN+rVV10": {"a_b_c_A": [5.469, 4.956, 5.077], "volume_per_cation_site_A3": 34.41, "by_element": {"Al": {"coordination": 5.8, "bond_A": 1.945, "bader_charge_e": 2.6}, "Hf": {"coordination": 5.8, "bond_A": 2.084, "bader_charge_e": 2.73}, "Ta": {"coordination": 5.7, "bond_A": 1.983, "bader_charge_e": 3.05}, "O": {"coordination": 2.9, "bond_A": 2.066, "bader_charge_e": -1.37}}, "mean_anion_shifts_from_fluorite_A": {"tetragonal_along_a": 0.484, "polar_along_c": -0.095, "antipolar_along_c": 0.314}}, "gap_eV": {"r²SCAN+rVV10": 4.55, "HSE06": 5.7}}}, "across the cation planes": {"motion": "The threefold oxygens go on through a plane of cations, by the Pbcm structure. That moves charge the opposite way to the other two routes.", "barrier_meV_per_formula_unit": {"r²SCAN+rVV10": 157.9, "r²SCAN": 172.5, "PBEsol": 157.5, "LDA": 153.8, "HSE06": 188.5}, "polarisation_uC_per_cm2": {"r²SCAN+rVV10": 74.1, "r²SCAN": 76.8, "PBEsol": 73.5, "LDA": 72.1}, "steepest_slope_as_a_field_there_and_back_MV_per_cm": {"r²SCAN+rVV10": [16.3, 16.6], "r²SCAN": [17.3, 17.7], "PBEsol": [16.8, 16.1], "LDA": [17.0, 16.4]}, "reversed_state's_energy_meV_per_formula_unit": {"r²SCAN+rVV10": 2.6, "r²SCAN": 2.0, "PBEsol": 2.6, "LDA": 2.1}, "r²SCAN+rVV10": {"anions'_mean_travel_against_the_cations_A": 0.743, "effective_charge_of_an_anion_over_that_travel_e": -2.03, "images": {"charge_switched_uC_per_cm2": [0.0, 8.1, 20.4, 35.7, 53.2, 72.2, 93.2, 112.1, 127.8, 140.6, 148.1], "energy_meV_per_formula_unit": [0.0, 9.7, 47.0, 96.4, 140.0, 158.0, 137.2, 92.9, 49.0, 9.5, 2.6], "largest_force_left_eV_per_A": 0.04}}, "top": {"r²SCAN+rVV10": {"a_b_c_A": [5.225, 4.927, 4.95], "volume_per_cation_site_A3": 31.86, "by_element": {"Al": {"coordination": 5.4, "bond_A": 1.955, "bader_charge_e": 2.6}, "Hf": {"coordination": 6.3, "bond_A": 2.116, "bader_charge_e": 2.72}, "Ta": {"coordination": 5.8, "bond_A": 1.994, "bader_charge_e": 3.01}, "O": {"coordination": 3.1, "bond_A": 2.083, "bader_charge_e": -1.36}}, "mean_anion_shifts_from_fluorite_A": {"tetragonal_along_a": 0.365, "polar_along_c": 0.611, "antipolar_along_c": 0.613}}, "gap_eV": {"r²SCAN+rVV10": 4.18, "HSE06": 5.3}}}}, "easiest_uniform_route": {"r²SCAN+rVV10": "with the layers changing roles", "PBEsol": "with the layers changing roles", "LDA": "by the tetragonal structure", "HSE06": "with the layers changing roles"}, "lowest_free_path_found": {"search": "PET-MAD relaxed 14 paths, towards 3 reversed states. The one that was kept, by its r²SCAN+rVV10 top, began as the route by the tetragonal structure, taken as a moving front. It has 2 high summits in PET-MAD, of which r²SCAN+rVV10 refined 1.", "barrier_meV_per_formula_unit": {"r²SCAN+rVV10": 40.2, "PBEsol": 39.1, "LDA": 42.2}, "r²SCAN+rVV10": {"barrier_eV_per_cell": 1.29, "barrier_over_the_lowest_uniform_one": 0.81, "rows_of_oxygen_at_the_top": {"under a fifth of the way": 0, "on their way": 5, "over four fifths of the way": 3}}, "top": {"r²SCAN+rVV10": {"a_b_c_A": [5.236, 5.018, 5.034], "volume_per_cation_site_A3": 33.06, "by_element": {"Al": {"coordination": 4.5, "bond_A": 1.861, "bader_charge_e": 2.59}, "Hf": {"coordination": 6.2, "bond_A": 2.113, "bader_charge_e": 2.73}, "Ta": {"coordination": 5.7, "bond_A": 2.002, "bader_charge_e": 3.03}, "O": {"coordination": 3.0, "bond_A": 2.085, "bader_charge_e": -1.37}}, "mean_anion_shifts_from_fluorite_A": {"tetragonal_along_a": 0.354, "polar_along_c": -0.087, "antipolar_along_c": -0.114}}, "gap_eV": {"r²SCAN+rVV10": 4.39, "HSE06": 5.56}}}, "changes": {"from": "HfO2, stress-free", "the barrier to uniform reversal by the tetragonal structure, in meV per formula unit": {"r²SCAN+rVV10": -31.7, "r²SCAN": -38.0, "PBEsol": -25.4, "LDA": -19.9, "HSE06": -37.0, "methods_agree_on_the_sign": "yes"}, "the barrier to uniform reversal with the layers changing roles, in meV per formula unit": {"HSE06": -32.8, "methods_agree_on_the_sign": "yes"}, "the barrier to uniform reversal across the cation planes, in meV per formula unit": {"r²SCAN+rVV10": -9.8, "r²SCAN": -9.5, "PBEsol": -13.0, "LDA": -12.4, "HSE06": -11.6, "methods_agree_on_the_sign": "yes"}, "the barrier on the lowest free path found, in meV per formula unit": {"methods_agree_on_the_sign": "yes", "note": "The two paths lead to different reversed states, by different routes, which the methods can rank differently."}, "the polarisation that reverses by the tetragonal structure, in μC/cm²": {"r²SCAN+rVV10": -4.6, "r²SCAN": -5.9, "PBEsol": -4.5, "LDA": -3.8, "methods_agree_on_the_sign": "yes"}, "the polarisation that reverses across the cation planes, in μC/cm²": {"r²SCAN+rVV10": 5.9, "r²SCAN": 7.5, "PBEsol": 5.8, "LDA": 4.7, "methods_agree_on_the_sign": "yes"}}, "r²SCAN+rVV10_structure_at_the_top_with_the_layers_changing_roles": {"cell_A": [[10.938, 0.0, 0.0], [0.0, 9.913, 0.0], [0.0, 0.0, 10.154]], "fractional_positions": {"Al": "0.0356 0.0017 0.0161; 0.5437 0.4952 0.5158", "Hf": "0.0238 0.9957 0.5295; 0.9744 0.2381 0.2597; 0.9791 0.2538 0.7802; 0.0167 0.4952 0.0274; 0.0172 0.4985 0.5213; 0.9767 0.7652 0.2731; 0.9788 0.7613 0.7847; 0.2199 0.9989 0.2679; 0.2277 0.9998 0.7776; 0.2730 0.2564 0.0291; 0.2769 0.2551 0.5228; 0.2193 0.4913 0.7743; 0.2778 0.7527 0.0181; 0.2667 0.7537 0.5241; 0.5177 0.0025 0.0189; 0.5188 0.9933 0.5277; 0.4792 0.2603 0.2861; 0.4761 0.2650 0.7736; 0.5260 0.4982 0.0270; 0.4799 0.7525 0.2775; 0.7172 0.9937 0.2740; 0.7276 0.0019 0.7748; 0.7710 0.2511 0.0225; 0.7785 0.2499 0.5194; 0.7276 0.4993 0.2755; 0.7263 0.4970 0.7674; 0.7760 0.7597 0.0225; 0.7754 0.7537 0.5268", "Ta": "0.2213 0.5031 0.2738; 0.4722 0.7393 0.7582", "O": "0.1689 0.1107 0.1058; 0.0748 0.1086 0.3658; 0.1793 0.1032 0.6093; 0.0697 0.0968 0.8574; 0.0931 0.3763 0.1732; 0.1714 0.3875 0.4175; 0.0857 0.3738 0.6641; 0.1474 0.3633 0.9162; 0.1778 0.6063 0.1134; 0.0730 0.6042 0.3531; 0.1767 0.6014 0.6082; 0.0746 0.6074 0.8675; 0.0742 0.8944 0.1653; 0.1514 0.8659 0.4111; 0.0995 0.8662 0.6676; 0.1616 0.8784 0.9255; 0.4257 0.1538 0.1120; 0.3220 0.1495 0.3541; 0.4255 0.1423 0.6134; 0.3264 0.1421 0.8695; 0.3370 0.3883 0.1785; 0.4243 0.3790 0.4367; 0.3290 0.3649 0.6789; 0.4014 0.3876 0.9202; 0.4277 0.6468 0.1078; 0.3167 0.6413 0.3532; 0.4335 0.6368 0.6028; 0.3233 0.6467 0.8463; 0.3357 0.8784 0.1637; 0.4023 0.8747 0.4186; 0.3439 0.8710 0.6683; 0.4176 0.8653 0.9089; 0.6715 0.1066 0.1102; 0.5694 0.1040 0.3652; 0.6759 0.1005 0.6047; 0.5725 0.1102 0.8560; 0.5917 0.3738 0.1696; 0.6625 0.3758 0.4228; 0.5790 0.3896 0.6660; 0.6525 0.3750 0.9143; 0.6771 0.6081 0.1095; 0.5688 0.5981 0.3611; 0.6749 0.6033 0.6025; 0.5702 0.6171 0.8570; 0.5812 0.8772 0.1651; 0.6493 0.8630 0.4158; 0.5882 0.8638 0.6734; 0.6656 0.8857 0.9233; 0.9286 0.1353 0.0927; 0.8218 0.1417 0.3517; 0.9278 0.1446 0.6118; 0.8197 0.1538 0.8527; 0.8424 0.3745 0.1667; 0.9173 0.3656 0.4153; 0.8399 0.3781 0.6648; 0.9013 0.3841 0.9163; 0.9272 0.6462 0.1111; 0.8281 0.6406 0.3663; 0.9284 0.6479 0.6131; 0.8215 0.6513 0.8544; 0.8272 0.8648 0.1822; 0.9049 0.8817 0.4218; 0.8454 0.8808 0.6723; 0.9202 0.8835 0.9335"}}, "run_times": ["tighter r²SCAN+rVV10 relaxations of the phases in our DFT code, 15 runs (96 atoms): 68 to 443 s each on 8 vCPUs (AMD EPYC, Intel Xeon).", "one route's r²SCAN+rVV10 relaxations and elastic bands in our DFT code, with starts and steps from PET-MAD, 4 runs (96 atoms): 2,199 to 3,395 s each on 8 vCPUs (Intel Xeon).", "a search for paths with PET-MAD, and its r²SCAN+rVV10 saddles in our DFT code, 2 runs (96 atoms): 1,186 to 1,358 s each on 16 vCPUs (Intel Xeon).", "r²SCAN+rVV10 single points in our DFT code, with a search for lower electronic states and Bader charges (96 atoms): 1,582 s on 16 vCPUs (Intel Xeon).", "the phases, bands and saddle relaxed again in r²SCAN, in our DFT code, with steps from PET-MAD (96 atoms): 5,693 s on 8 vCPUs (Intel Xeon).", "tighter r²SCAN relaxations of the phases in our DFT code (96 atoms): 544 s on 8 vCPUs (Intel Xeon).", "r²SCAN single points in our DFT code, with a search for lower electronic states (96 atoms): 2,853 s on 8 vCPUs (Intel Xeon).", "the phases, bands and saddle relaxed again in PBEsol, in our DFT code, with steps from PET-MAD (96 atoms): 1,278 s on 8 vCPUs (Intel Xeon).", "tighter PBEsol relaxations of the phases in our DFT code (96 atoms): 264 s on 8 vCPUs (Intel Xeon).", "PBEsol single points in our DFT code, with a search for lower electronic states (96 atoms): 379 s on 8 vCPUs (Intel Xeon).", "the phases, bands and saddle relaxed again in LDA, in our DFT code, with steps from PET-MAD (96 atoms): 1,625 s on 8 vCPUs (Intel Xeon).", "tighter LDA relaxations of the phases in our DFT code (96 atoms): 315 s on 8 vCPUs (Intel Xeon).", "LDA single points in our DFT code, with a search for lower electronic states (96 atoms): 505 s on 8 vCPUs (Intel Xeon).", "HSE06 single points in our DFT code, with a search for lower electronic states (96 atoms): 5,361 s on 16 vCPUs (Intel Xeon).", "r²SCAN+rVV10 single points in our DFT code, with a search for lower electronic states and Berry phases (96 atoms): 1,350 s on 16 vCPUs (AMD EPYC).", "r²SCAN single points in our DFT code, with a search for lower electronic states and Berry phases (96 atoms): 2,164 s on 8 vCPUs (AMD EPYC).", "PBEsol single points in our DFT code, with a search for lower electronic states and Berry phases (96 atoms): 1,048 s on 8 vCPUs (AMD EPYC 9755).", "LDA single points in our DFT code, with a search for lower electronic states and Berry phases (96 atoms): 1,154 s on 8 vCPUs (Intel Xeon).", "r²SCAN+rVV10 single points in our DFT code, with a search for lower electronic states, 2 runs (96 atoms): 189 to 377 s each on 16 vCPUs (AMD EPYC, Intel Xeon Platinum 8375C).", "HSE06 single points in our DFT code, with a search for lower electronic states (96 atoms): 103 s on one H100."]}